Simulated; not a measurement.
{"formula": "TiO2", "space_group": "P4_2/mnm", "property": "the band gap in the modified Becke–Johnson potential, a semilocal stand-in for a hybrid", "method": {"name": "the mBJ potential, starting from the crystal as relaxed in r²SCAN", "program": "VASP 6.6.1", "run_in": "mBJ", "in_general": "Tran and Blaha's potential (2009) is made for gaps. It is self-consistent on the ground state's structure and magnetic order, without spin–orbit coupling. In our tests against measured gaps, it erred by 0.2 eV without bias for 29 common s–p semiconductors, where r²SCAN was 0.55 too low. mBJ averaged 0.7 too low for wide-gap insulators, 0.4 for empty d shells and 1.3 for copper(I). Open d shells can be far off. VASP gives the potential and its levels, and our own scripts find the band edges.", "caveats": ["The authors of mBJ fitted its two parameters to the measured band gaps of 23 solids, and this crystal may have been among them."]}, "values": {"band_gap_in_mBJ_in_eV": 2.58, "excess_of_the_least_direct_gap_over_the_band_gap_in_mBJ_in_eV": 0}, "structure": {"cell": {"a": 4.597, "c": 2.953}, "sites": [["Ti", "2a", 0, 0, 0], ["O", "4f", 0.3046, 0.3046, 0]], "relaxed_in": "r²SCAN", "starting_structure": "a measured one from the Crystallography Open Database"}, "notes_on_the_results": {"notes": ["Band gap in mBJ, by VASP, on the structure that r²SCAN gave: 2.58 eV, direct, at Γ.", "The potential's strength c, which follows from the cell's mean of |∇ρ|/ρ, is 1.43. Becke and Johnson's own potential has c = 1.", "Band gap in r²SCAN itself, by our DFT code in the ground state: 2.22 eV, direct, at Γ."]}, "run_times": {"this_calculation": ["VASP, mBJ ground state and band-edge search (6 atoms, 144 k-points): 57 s on 16 vCPUs (AMD EPYC)."]}}